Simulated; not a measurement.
{"title": "The binding of Cu–F pairs in Al", "host": {"structure": "face-centred cubic", "space_group": "Fm-3m (225)", "sites_in_the_supercell": 108, "its_shortest_side_Å": 12.0}, "method": "Plane-wave PAW DFT in VASP 6.6.1, at 0 K and with no zero-point energy, in one periodic supercell of the ideal crystal. The learned potential PET-MAD proposed starts, and r²SCAN relaxed them. PBEsol and RPBE are single points on those structures, scaled to each one's own volume, and might themselves prefer others. r²SCAN is corrected to a denser k-mesh, on which the other two ran self-consistently. All three share r²SCAN's correction for elastic images. Relaxations were at a fixed lattice, at 420 eV on a 2×2×2 shifted mesh. The pairs' began shaken, and any symmetry that they nearly ended with was then made exact. The guests' values are from final single points at 500 eV, on a 4×4×4 shifted mesh in r²SCAN, with Gaussian smearing of 0.2 eV extrapolated to none. The denser mesh is 6×6×6 shifted, with r²SCAN's density held, so VASP warns of its stress and forces, which aren't used. The potential relaxed 23 placings of the pair, and r²SCAN 6 of those: the nearest few, and the potential's lowest. So a lower form, or a bound one further apart, can have been missed. Sites are compared without the correction for images, with a replaced atom going to the bulk. No run with a guest had spin.", "definitions": "A binding energy is the total energy of the two lone guests' cells, less that of the pair's cell and the perfect one, so it's positive where they attract. It's corrected for each cell's elastic energy with its periodic images, by point dipoles in an anisotropic continuum, from r²SCAN's stresses and stiffness in all three methods. Each guest is on the site that r²SCAN found lowest for it alone, of those listed as tried, and may shift in a pair. Only the lowest place of each sort is given, and another, such as a second kind of void, can lie within 0.03 eV. The host lacks only the atoms that the guests replace. No further vacancy, antisite or third guest takes part, and nothing precipitates, though any of those may lie far lower. Spins are collinear, with no spin–orbit coupling. A relaxation volume is that by which the free crystal would swell, and a moment is that in the atom's own sphere. A guest's neighbours are the host's atoms up to 0.35 Å beyond its nearest. A lone guest's offset of under 0.1 Å from its site may only be left from a shaken start.", "lab_check": "Pairs of two substitutional guests narrowly missed one of our marks against measurements. For five first-neighbour pairs of In in Cu and Ag, measured by perturbed angular correlation (tabulated by Baumvol et al., Phys. Rev. B 22, 5115), r²SCAN's mean error is 0.032 eV, or 29% of their mean binding, where the mark was 30%. But its mean error in their differences is 78% of the mean difference, where the mark was 70%. The sign is right in those five, and in five of six others of In in Ag (measured by Sternik and Królas). The sixth, In–Mn, attracts in the lab, while r²SCAN finds next to no binding. No other host, and no non-metal guest, was checked.", "known_errors": "The cell's size is probably the largest error. Going from 108 to 256 atoms moved r²SCAN's binding energy of the closest pair by 0.004 eV (2%) for Al–Al in Cu and 0.005 (10%) for Cu–Cu in Al, but by 0.08 (48%) for Ti–O in Al, whose greatest fell by 0.06 (60%). So one of under about 0.1 eV may be the cell's, even where the methods agree. Relaxing at the coarser settings can leave 0.02 eV, which is 20% of a weak binding of 0.1 eV. In five cases, denser meshes moved r²SCAN's by up to 0.024 eV (at most 14% of a case's largest), and the other two methods', with the shared correction, by up to 0.04 (at most 42%). In two, a higher cutoff with harder datasets moved them by up to 0.008 eV (5%). Those tests moved a lone guest's relaxation volume by up to 1.3 Å³ (20%). A harder search with the same potential, from another seed, found no lower pair in 6 of 6 cases. All these tests were in Al or Cu, but for one of the self-consistent mesh in Mo. Halving the smearing moves a binding energy by 0.005 eV on average (5% of a weak one), and by up to 0.025. No second code has repeated these values.", "host's_volume_per_atom_Å³": {"r²SCAN": 15.85, "PBEsol": 16.19, "RPBE": 16.76}, "lone_guests_in_r²SCAN": {"Cu": {"site": "in place of Al", "neighbours_Å": "12 Al at 2.78", "off_its_site_Å": 0.0, "Bader_charge": -0.82, "relaxation_volume_Å³": -6.3, "principal_elastic_dipoles_eV": [-3.7, -3.7, -3.7]}, "F": {"site": "off-centre in a vacancy of Al", "other_sites_tried_eV_above_it": {"between the sites": 0.28}, "neighbours_Å": "3 Al at 1.95", "off_its_site_Å": 1.54, "Bader_charge": -1.05, "relaxation_volume_Å³": 2.5, "principal_elastic_dipoles_eV": [-1.5, 3.0, 3.0]}}, "pairs": [{"distance_Å": 2.4, "binding_energy_eV": {"r²SCAN": 0.113, "PBEsol": 0.053, "RPBE": 0.08}, "of_which_the_corrections_eV": {"for_images": -0.004, "r²SCAN's_to_the_densest_mesh": 0.058}, "r²SCAN": {"their_sites'_distance_Å": 2.82, "shared_neighbours": 0, "host's_largest_move_Å": 0.1, "Cu": {"neighbours_Å": "2 Al at 2.50, 1 Al at 2.52, 2 Al at 2.77, 2 Al at 2.80, 2 Al at 2.81", "off_its_site_Å": 0.45, "Bader_charge": -1.2}, "F": {"neighbours_Å": "2 Al at 1.85", "off_its_site_Å": 1.48, "Bader_charge": -0.99}}}, {"distance_Å": 3.28, "binding_energy_eV": {"r²SCAN": 0.025, "PBEsol": 0.026, "RPBE": 0.019}, "of_which_the_corrections_eV": {"for_images": -0.004, "r²SCAN's_to_the_densest_mesh": 0.051}, "r²SCAN": {"their_sites'_distance_Å": 3.99, "shared_neighbours": 2, "host's_largest_move_Å": 0.16, "Cu": {"neighbours_Å": "1 Al at 2.73, 2 Al at 2.74, 2 Al at 2.76, 1 Al at 2.80, 2 Al at 2.81, 2 Al at 2.82, 2 Al at 2.83", "off_its_site_Å": 0.06, "Bader_charge": -0.86}, "F": {"neighbours_Å": "2 Al at 1.94, 1 Al at 1.95", "off_its_site_Å": 1.54, "Bader_charge": -1.05}}}, {"distance_Å": 3.34, "binding_energy_eV": {"r²SCAN": 0.042, "PBEsol": 0.029, "RPBE": 0.027}, "of_which_the_corrections_eV": {"for_images": -0.003, "r²SCAN's_to_the_densest_mesh": 0.058}, "r²SCAN": {"their_sites'_distance_Å": 2.82, "shared_neighbours": 1, "host's_largest_move_Å": 0.19, "Cu": {"neighbours_Å": "1 Al at 2.64, 1 Al at 2.70, 1 Al at 2.71, 2 Al at 2.72, 2 Al at 2.77, 1 Al at 2.78, 1 Al at 2.81, 1 Al at 2.85, 1 Al at 2.92", "off_its_site_Å": 0.18, "Bader_charge": -0.94}, "F": {"neighbours_Å": "1 Al at 1.93, 1 Al at 1.95, 1 Al at 1.97", "off_its_site_Å": 1.5, "Bader_charge": -1.05}}}, {"distance_Å": 3.36, "binding_energy_eV": {"r²SCAN": 0.01, "PBEsol": 0.01, "RPBE": 0.004}, "of_which_the_corrections_eV": {"for_images": -0.004, "r²SCAN's_to_the_densest_mesh": 0.049}, "r²SCAN": {"their_sites'_distance_Å": 4.88, "shared_neighbours": 2, "host's_largest_move_Å": 0.17, "Cu": {"neighbours_Å": "1 Al at 2.73, 2 Al at 2.74, 2 Al at 2.75, 4 Al at 2.81, 1 Al at 2.82, 2 Al at 2.86", "off_its_site_Å": 0.11, "Bader_charge": -0.86}, "F": {"neighbours_Å": "2 Al at 1.94, 1 Al at 1.95", "off_its_site_Å": 1.54, "Bader_charge": -1.05}}}, {"distance_Å": 4.26, "binding_energy_eV": {"r²SCAN": 0.005, "PBEsol": -0.002, "RPBE": -0.001}, "of_which_the_corrections_eV": {"for_images": -0.003, "r²SCAN's_to_the_densest_mesh": 0.066}, "r²SCAN": {"their_sites'_distance_Å": 2.82, "shared_neighbours": 0, "host's_largest_move_Å": 0.17, "Cu": {"neighbours_Å": "1 Al at 2.72, 2 Al at 2.74, 2 Al at 2.75, 2 Al at 2.77, 2 Al at 2.78, 2 Al at 2.79", "off_its_site_Å": 0.07, "Bader_charge": -0.87}, "F": {"neighbours_Å": "1 Al at 1.94, 2 Al at 1.95", "off_its_site_Å": 1.56, "Bader_charge": -1.05}}}, {"distance_Å": 4.51, "binding_energy_eV": {"r²SCAN": 0.034, "PBEsol": 0.034, "RPBE": 0.028}, "of_which_the_corrections_eV": {"for_images": -0.003, "r²SCAN's_to_the_densest_mesh": 0.055}, "r²SCAN": {"their_sites'_distance_Å": 4.88, "shared_neighbours": 1, "host's_largest_move_Å": 0.23, "Cu": {"neighbours_Å": "1 Al at 2.68, 1 Al at 2.71, 2 Al at 2.72, 1 Al at 2.75, 2 Al at 2.76, 1 Al at 2.80, 1 Al at 2.81, 1 Al at 2.84, 1 Al at 2.88, 1 Al at 2.89", "off_its_site_Å": 0.13, "Bader_charge": -0.87}, "F": {"neighbours_Å": "1 Al at 1.93, 1 Al at 1.94, 1 Al at 1.99", "off_its_site_Å": 1.56, "Bader_charge": -1.04}}}], "greatest_binding_energy_of_these_eV": {"r²SCAN": 0.113, "PBEsol": 0.053, "RPBE": 0.08}, "the_methods'_agreement": {"the_closest_form": "attracts in r²SCAN, PBEsol and RPBE", "each_method's_lowest_form": "attracts in r²SCAN, PBEsol and RPBE", "methods_that_prefer_another_form_than_r²SCAN's_by_over_0.02_eV": "none"}, "pairing_constant": {"about": "The number of pairs over the product of the lone guests' numbers, all three counted per host atom, in a dilute solution at equilibrium. It's summed over the listed forms that bind, each by its number of orientations, and has no vibrational or magnetic entropy, so it's good only to an order of magnitude at best. It's less sure where a lone guest rattles on its site, as F does in Cu, whose 24 orientations could as well count as one. The guests may not move fast enough to reach it.", "log10_at_100_°C": {"r²SCAN": 2.2, "PBEsol": 1.8, "RPBE": 1.9}, "log10_at_400_°C": {"r²SCAN": 1.7, "PBEsol": 1.6, "RPBE": 1.6}}, "atoms_near_r²SCAN's_lowest_pair_Å": "Cu 0.00 0.00 0.00; F 1.26 -1.45 -1.45; Al 2.30 -2.34 -0.21; Al 2.30 -0.21 -2.34; Al -1.74 1.78 -0.23; Al -1.74 -0.23 1.78; Al 0.27 1.77 1.77; Al -1.67 -2.20 -0.25; Al -1.67 -0.25 -2.20; Al 2.21 1.70 -0.26; Al 2.21 -0.26 1.70; Al 0.28 -2.20 1.72; Al 0.28 1.72 -2.20; Al 2.29 -2.25 -4.28; Al 2.29 -4.28 -2.25; Al 0.29 -4.26 -0.25; Al 0.29 -0.25 -4.26; Al 4.30 -2.25 -2.25", "doubts": ["Some of these results are doubtful; see the notes after them."], "notes_on_the_results": {"doubts": ["Alone, F is in effect an interstitial bound to a vacancy, so part of a binding may be to the vacancy.", "At 2.40, 3.28, 3.34, 3.36, 4.26 and 4.51 Å, the correction to the densest mesh is over half the size of r²SCAN's binding energy, and a denser one could change it again. The methods share that mesh, so their agreement doesn't test it."]}, "run_times": ["a reference's energy against its size, by r²SCAN in VASP (1 atoms): 53 s on 32 vCPUs (AMD EPYC).", "a reference's energy against its size, by PBEsol in VASP (1 atoms): 31 s on 32 vCPUs (AMD EPYC).", "a reference's energy against its size, by RPBE in VASP (1 atoms): 35 s on 32 vCPUs (AMD EPYC).", "a relaxation by r²SCAN at the quick settings, in VASP, 13 runs (108 to 109 atoms): 159 to 1,293 s each on 32 vCPUs (AMD EPYC, Intel Xeon).", "the strained host, for its stiffness, by r²SCAN in VASP, 6 runs (1 atoms): 191 to 357 s each on 32 vCPUs (AMD EPYC).", "tests of the perfect cell for a distortion and a moment, by r²SCAN in VASP (108 atoms): 1,274 s on 32 vCPUs (AMD EPYC).", "a single point by r²SCAN at the final settings, and on a denser mesh with its density held, in VASP, 10 runs (108 to 109 atoms): 978 to 11,441 s each on 32 vCPUs (AMD EPYC, Intel Xeon).", "a search with the learned potential PET-MAD, 6 runs: 55 to 171 s each on 8 vCPUs (AMD EPYC).", "a single point by PBEsol at the final settings, in VASP, 9 runs (108 atoms): 220 to 4,472 s each on 32 vCPUs (AMD EPYC, Intel Xeon).", "a single point by RPBE at the final settings, in VASP, 9 runs (108 atoms): 363 to 7,101 s each on 32 vCPUs (AMD EPYC, Intel Xeon)."]}